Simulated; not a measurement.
{"capacitor": "A film of polar (Pca2₁) HfO₂ (001), 8 cation planes thick, at the polar bulk's lattice, between RuAl(110) electrodes", "model": "It's a periodic stack at 0 K, which starts as one domain with abrupt, coherent interfaces, though the search may move their outermost anions. One slab of the electrode joins the film's top to the next image's bottom, which shorts the capacitor. The cell's area is 78.5 Å², each plane has 6 of the film's cations, and the electrodes are strained onto it. Unless a change is named, the film starts stoichiometric, with each face ending in half of a plane of O, one for each outermost cation. Polarisation is counted from the cubic fluorite's, with every O kept between its two planes of cations.", "method": "Plane-wave PAW DFT in VASP 6.6.1 at 520 eV, with 2 irreducible k-points, Gaussian smearing of 0.15 eV and no spin. For each face the learned potential PET-MAD proposed structures, from a basin-hopping search of the registry and the outermost atoms' places, at one orientation of the electrode. Where it found several low ones, they were ranked by three DFT steps each, in a film of 6 cation planes whose middle was held as in the bulk. The whole stack's atoms and its third cell vector were then relaxed in r²SCAN+rVV10, with PET-MAD proposing the steps. Every other method is a single point on that structure. A barrier is the distance from the Fermi level to the film's band edge, extrapolated to its outermost cations along the straight line of the electrostatic potential at its middle's atoms, whose slope is the field. In a polar (001) fluorite that line is fitted with a tail from each face, which falls to 31% a plane, so its field is the one that the middle would have without the faces' distortions. r²SCAN+rVV10's edges are those of a crystal that repeats the film's middle, on a Γ-centred mesh and without spin–orbit coupling. Each other method's edges are those, moved by its difference from r²SCAN+rVV10 in the bulk. r²SCAN+rVV10, PBEsol, LDA and RPBE, whose gaps are too small, are each self-consistent in the whole stack, as is TASK, whose gap is wider. The values with HSE06's edges keep r²SCAN+rVV10's potential and Fermi level in the stack. The polarisation is the Berry phase of the crystal that repeats the middle, and the displacement field adds the electrons' response to the film's field, by PBEsol's optical permittivity. A layer's offset is null where it lacks a fifth or more of the bulk's anions. A contact is a pair within 1.2 times the sum of its covalent radii, and isn't a bond where anions lie between two metals.", "known_errors": "These ideal interfaces miss our marks against measured ones, which are rough, oxidised and full of defects. Our 52 barriers with HSE06's edges are a mean of 0.6 eV (28%) off, counting three that we couldn't calculate as wholly wrong, and their changes between electrodes 0.47 eV (94%), with 71% of signs right. In GaN the Fermi level always came out too near the valence band, by up to 1.2 eV. In our own tests, HSE06 in the whole stack differed from its edges alone by a mean of 0.15 eV, and by up to 0.7 (25%). An electrode twice as thick moved two stacks' barriers by up to 0.07 eV (3%), and Quantum ESPRESSO matched VASP's PBEsol barriers to a mean of 0.01 eV (under 1%). The barriers' changes on switching also miss our mark. Eight are a mean of 0.7 eV (130%) from measured ones, which is worse than guessing no change. SrRuO₃'s screening length on BaTiO₃ is 2.1 and 3.4 times two measured ones. An electrode twice as thick moved two stacks' changes by 0.05 eV (14 and 10%). Faces of nearly the same energy can have very different barriers, and the search can miss a lower one. Between HfO₂, Hf₀.₅Zr₀.₅O₂ and ZrO₂ on one electrode, beyond the usual shift between those films, 30% of the barriers differed by over 0.25 eV (14% of their mean), and the worst by 2.5 eV, which can reverse the change on switching. So such a difference may come from the face that was found, and not from the film or electrode.", "numerical_checks": "The relaxation took 5 DFT points, and left a largest force of 0.019 eV/Å. With the faces' tails fitted, r²SCAN+rVV10's voltage across the film, as the top's barrier less the bottom's, is 0.66 V, where a plain line gives 0.45. A single point with spin, repeated with a tighter tolerance as it hadn't settled, kept some moments, but changed the energy by under 0.005 eV a cell, which is too little to tell whether the stack is magnetic. A finer k-mesh moves PBEsol's barriers by up to 0.011 eV (0.2% of its gap), and the voltage across the film from 0.630 to 0.625 V (by 1%).", "the_film's_bulk": {"lattice": "stress-free", "atoms_in_its_cell": 12, "that_cell's_r²SCAN+rVV10_edges_A": [5.221, 5.012, 5.035], "angles_deg": [90.0, 90.0, 90.0], "gaps_eV": {"r²SCAN+rVV10": 4.95, "PBEsol": 4.36, "LDA": 4.28, "RPBE": 4.54, "TASK": 5.82, "HSE06": 6.12}, "the_polar_phase's_r²SCAN+rVV10_polarisation_across_the_film_uC_per_cm2": 54.8, "its_PBEsol_optical_permittivity": 5.0}, "the_electrodes": {"crystal": "CsCl-type RuAl", "face": "RuAl(110)", "r²SCAN+rVV10_bulk_a_b_c_A": [2.981, 2.981, 2.981], "principal_strains_to_fit_the_film_percent": [3.0, 1.1], "atomic_planes": 5, "atoms_in_its_first_plane": {"Al": 6, "Ru": 6}}, "on_switching": {"about": "The downward state is the upward one inverted. Each polarity has its own lowest interfaces, so these include any change in their bonding or registry, which a real electrode may not follow. The effective screening length is ε₀ times the barrier's change over the displacement field's, and is negative where that bonding outweighs the imperfect screening.", "either_electrode": {"electron_barrier_with_the_polarisation_pointing_away_less_towards_it_eV": {"r²SCAN+rVV10": -0.66, "PBEsol": -0.63, "LDA": -0.63, "RPBE": -0.64, "TASK": -0.7, "the_methods_agree_in_sign": "yes", "PBEsol_on_a_finer_k-mesh": -0.63}, "r²SCAN+rVV10_effective_screening_length_A": -0.047}}, "polarised_upwards": {"outcome": "It stays polar, with 109% of the bulk's polarisation across its middle.", "between_the_outermost_cation_planes_A": 17.48, "barriers_at_the_bottom_and_top_eV": {"HSE06's edges on r²SCAN+rVV10's line-up": {"for_electrons": [2.21, 2.87], "for_holes": [3.96, 3.3]}, "r²SCAN+rVV10": {"for_electrons": [1.79, 2.45], "for_holes": [3.21, 2.55]}, "PBEsol": {"for_electrons": [1.53, 2.16], "for_holes": [2.89, 2.26]}, "LDA": {"for_electrons": [1.44, 2.07], "for_holes": [2.89, 2.27]}, "RPBE": {"for_electrons": [1.65, 2.29], "for_holes": [2.95, 2.31]}, "TASK": {"for_electrons": [2.26, 2.97], "for_holes": [3.61, 2.91]}, "PBEsol_on_a_finer_k-mesh": {"for_electrons": [1.54, 2.16], "for_holes": [2.88, 2.25]}}, "upward_field_in_the_film_MV_per_cm": {"r²SCAN+rVV10": 3.8, "PBEsol": 3.6, "LDA": 3.6, "RPBE": 3.7, "TASK": 4.0}, "r²SCAN+rVV10_in_the_middle": {"upward_polarisation_of_its_structure_at_no_field_uC_per_cm2": 60.0, "upward_displacement_field_uC_per_cm2": 61.7, "strain_across_the_film_percent": -0.3}, "r²SCAN+rVV10_cation_planes_from_the_bottom": {"height_A": [0.0, 2.48, 5.0, 7.51, 10.03, 12.53, 15.03, 17.48], "cations'_offset_above_their_layer's_anions_A": [null, 0.3, 0.31, 0.31, 0.32, 0.32, 0.33, null], "that_offset_in_the_bulk_A": [0.29, 0.29, 0.29, 0.29, 0.29, 0.29, 0.29, 0.29], "states_at_the_Fermi_level_per_eV_and_cation": [0.062, 0.0028, 0.00019, 1.7e-05, 4.6e-05, 0.00055, 0.006, 0.13], "cations'_mean_Bader_charge_e": [2.48, 2.65, 2.65, 2.65, 2.66, 2.66, 2.65, 2.34]}, "r²SCAN+rVV10_interfaces": {"bottom": {"outermost_cations_to_the_electrode's_first_plane_A": 2.75, "that_plane's_buckling_A": 0.4, "outermost_non-metals'_heights_beyond_those_cations_A": {"O": [1.16, 1.21, 1.35, 1.39, 1.64, 1.74]}, "contacts_from_the_film_to_the_electrode": [{"pair": "O–Al", "per_nm2": 8.9, "shortest_and_mean_A": [1.82, 1.88]}, {"pair": "O–Ru", "per_nm2": 12.7, "shortest_and_mean_A": [2.13, 2.26]}, {"pair": "Hf–Ru", "per_nm2": 11.5, "shortest_and_mean_A": [2.67, 3.24]}, {"pair": "Hf–Al", "per_nm2": 7.6, "shortest_and_mean_A": [2.89, 3.17]}], "Bader_charge_of_the_electrode's_nearer_half_e_per_nm2": 4.39, "outermost_non-metals'_mean_Bader_charges_e": {"O": -1.4}, "search": "PET-MAD relaxed 192 structures, and DFT tried 4. In J/m² over the chosen one they had 0.00, 0.04, 0.00, 0.14 in r²SCAN+rVV10, roughly, and 0.00, 0.03, 0.04, 0.15 on PET-MAD."}, "top": {"outermost_cations_to_the_electrode's_first_plane_A": 2.43, "that_plane's_buckling_A": 0.46, "outermost_non-metals'_heights_beyond_those_cations_A": {"O": [0.24, 0.27, 0.36, 0.46, 0.62, 0.68]}, "contacts_from_the_film_to_the_electrode": [{"pair": "O–Al", "per_nm2": 3.8, "shortest_and_mean_A": [1.97, 2.01]}, {"pair": "O–Ru", "per_nm2": 6.4, "shortest_and_mean_A": [2.14, 2.26]}, {"pair": "Hf–Ru", "per_nm2": 16.6, "shortest_and_mean_A": [2.63, 3.09]}, {"pair": "Hf–Al", "per_nm2": 14.0, "shortest_and_mean_A": [2.82, 3.11]}], "Bader_charge_of_the_electrode's_nearer_half_e_per_nm2": -0.31, "outermost_non-metals'_mean_Bader_charges_e": {"O": -1.32}, "search": "PET-MAD relaxed 192 structures, and DFT tried 4. In J/m² over the chosen one they had 0.00, 0.04, 0.09, 0.13 in r²SCAN+rVV10, roughly, and 0.00, 0.04, 0.05, 0.06 on PET-MAD."}}, "r²SCAN+rVV10_structure": {"formula": "O96Hf48Al30Ru30", "cell_A": [[5.221, 0.0, 0.0], [0.0, 15.035, 0.0], [0.954, 6.101, 30.931]], "only_these_atoms_are_printed": "those from 0.7 Å inside the outermost cations' planes to 3.7 Å outside", "atoms_x_y_z_A": "Al 4.95 5.62 -2.94; Ru 0.84 2.95 -2.90; Al 1.70 7.84 -2.86; Ru 4.08 0.41 -2.78; Al 3.52 2.94 -2.75; Al 3.16 10.51 -2.74; Al 5.12 12.77 -2.73; Ru 2.44 13.02 -2.73; Al 1.40 0.43 -2.70; Ru 2.44 5.37 -2.69; Ru 0.54 10.34 -2.68; Ru 4.16 8.11 -2.54; O 2.39 1.72 -1.74; O 0.68 4.79 -1.64; O 4.12 13.59 -1.39; O 0.83 8.51 -1.35; O 1.49 14.27 -1.21; O 3.43 3.97 -1.16; Hf 5.15 10.04 -0.09; Hf 2.47 7.61 -0.08; Hf 2.49 12.73 -0.04; Hf 5.12 14.93 0.01; Hf 4.95 4.95 0.09; Hf 2.49 2.57 0.11; O 3.41 11.00 0.55; O 0.74 6.63 0.64; O 0.81 11.70 0.65; O 0.73 1.63 0.67; Hf 0.18 2.52 17.43; Hf 0.09 12.62 17.44; Hf 2.75 15.00 17.46; Hf 0.30 7.60 17.50; Hf 2.94 4.92 17.51; Hf 2.71 9.97 17.55; O 4.76 5.79 17.72; O 1.99 1.75 17.76; O 2.13 6.72 17.84; O 4.50 10.85 17.94; O 4.57 0.75 18.10; O 1.82 11.75 18.17; Ru 0.01 14.19 19.66; Ru 3.53 11.54 19.79; Al 2.24 6.52 19.80; Ru 1.72 1.59 19.87; Ru 4.87 6.46 19.88; Ru 1.70 9.01 19.94; Al 0.96 11.56 19.95; Ru 3.28 4.00 19.95; Al 4.28 1.57 19.96; Al 4.30 8.97 20.02; Al 0.69 4.02 20.04; Al 2.59 14.07 20.11"}}, "run_times": ["r²SCAN+rVV10 relaxation of the film's bulk crystal in VASP (12 atoms): 678 s on 32 vCPUs (AMD EPYC).", "r²SCAN+rVV10, PBEsol, LDA, RPBE, TASK band edges of the film's bulk crystal in VASP (12 atoms): 100 s on 32 vCPUs (AMD EPYC).", "HSE06 band edges of the film's bulk crystal in VASP (12 atoms): 1,671 s on 32 vCPUs (AMD EPYC).", "r²SCAN+rVV10 Berry phases and PBEsol optical permittivity of the film's bulk crystal in VASP (12 atoms): 1,045 s on 32 vCPUs (AMD EPYC).", "r²SCAN+rVV10 relaxation of an electrode's bulk crystal in VASP (2 atoms): 301 s on 16 vCPUs (AMD EPYC).", "search for an interface's structure with the learned potential PET-MAD, 2 runs (132 atoms): 588 to 627 s each on 32 vCPUs (AMD EPYC).", "first relaxation of a capacitor with the learned potential PET-MAD, 8 runs (168 to 204 atoms): 19 to 32 s each on 8 vCPUs (AMD EPYC).", "r²SCAN+rVV10 relaxation of a capacitor in VASP, with steps from PET-MAD, 8 runs (168 to 204 atoms): 1,307 to 3,963 s each on 32 vCPUs (AMD EPYC, Intel Xeon).", "r²SCAN+rVV10 single point of a capacitor in VASP, with Bader charges by critic2 (204 atoms): 1,371 s on 32 vCPUs (AMD EPYC).", "PBEsol, LDA, RPBE single points of a capacitor in VASP (204 atoms): 1,698 s on 32 vCPUs (Intel Xeon).", "PBEsol single point of a capacitor in VASP (204 atoms): 1,514 s on 32 vCPUs (AMD EPYC).", "r²SCAN+rVV10 single point of a capacitor with spin in VASP (204 atoms): 3,586 s on 32 vCPUs (AMD EPYC).", "tighter r²SCAN+rVV10 single point of a capacitor with spin in VASP (204 atoms): 3,529 s on 32 vCPUs (Intel Xeon).", "TASK single point of a capacitor in VASP (204 atoms): 1,754 s on 32 vCPUs (AMD EPYC).", "r²SCAN+rVV10 band edges and Berry phase of a crystal that repeats the film's middle in VASP (12 atoms): 80 s on 32 vCPUs (AMD EPYC)."]}